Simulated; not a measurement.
{"formula": "RbKPtS2", "space_group": "Imm2", "property": "orbital make-up of the electronic states", "method": {"name": "r²SCAN+rVV10, with Löwdin's projections of the states", "program": "our DFT code", "known_error": "In our tests on 61 crystals, our DFT code and VASP agreed within 0.05 eV on a centre and 1 point on a share nine times in ten, but another choice of orbitals often changes a share by 10 to 60% of itself, and typically moves a centre by 0.1 eV, or by 0.3 for an early metal's d and 0.7 for a metal's p."}, "notes": ["Our DFT code projects the states on free atoms' orbitals, made orthogonal by Löwdin's method, and our own script averages over energy, so counts and shares are approximate.", "A shell's centre is the mean energy of the middle 80% of its filled states, over all its element's atoms, and its marks are the means around their 10% and 90% points. Its count includes its share of the bonds, so a formally empty shell has one too.", "Energies are from the valence-band top, and states are counted down to −12 eV, or −17 for Rb 4p, K 3p and S 3p. A shell may have gaps between its marks, so its centre is a mean and needn't be a level. Weight in a distant band can pull a mark far out, and the centre too.", "The shares of the highest filled and the lowest empty state are means over any states that are degenerate with them. Those within 0.3 eV can differ, since a flatter band nearby can outweigh that state.", "The rest of the states lies in shells that aren't named, such as most elements' outer s, or in no orbital, as between the atoms. Most metals' empty p shells aren't projected on, so their neighbours' counts and shares take in part of that weight.", "These states are calculated without spin–orbit coupling, which would split Pt 5d and Rb 4p.", "The remaining notes are on the crystal's structure and ground state.", "The gap in r²SCAN+rVV10 is typically 20 to 30% too narrow, by our tests."], "structure": {"cell": {"a": 3.622, "b": 7.164, "c": 9.553}, "sites": [["Rb", "2a", 0, 0, 0], ["K", "2a", 0, 0, 0.3851], ["Pt", "2b", 0, 0.5, 0.1898], ["S", "4d", 0, 0.2137, 0.6904]], "relaxed_in": "r²SCAN+rVV10", "starting_structure": "a calculated one from the Open Quantum Materials Database"}, "values": {"filled_shells": {"Rb 4p": {"electrons_per_atom": 6.0, "centre_eV": -11.25, "lower_mark_eV": -11.8, "upper_mark_eV": -11.0}, "K 3p": {"electrons_per_atom": 6.0, "centre_eV": -14.33, "lower_mark_eV": -14.5, "upper_mark_eV": -14.0}, "Pt 5d": {"electrons_per_atom": 8.7, "centre_eV": -2.75, "lower_mark_eV": -5.2, "upper_mark_eV": -0.8}, "S 3p": {"electrons_per_atom": 4.9, "centre_eV": -2.98, "lower_mark_eV": -5.5, "upper_mark_eV": -0.8}}, "shares_within_0.3_eV_of_the_valence_band_top_percent": {"S 3p": 52, "Pt 5d": 43, "the rest": 5}, "shares_within_0.3_eV_of_the_conduction_band_bottom_percent": {"S 3p": 40, "Pt 5d": 36, "the rest": 24}, "shares_of_the_highest_filled_state_percent": {"S 3p": 54, "Pt 5d": 43, "the rest": 3}, "shares_of_the_lowest_empty_state_percent": {"Pt 5d": 37, "S 3p": 36, "the rest": 27}}, "ground_state": {"method": "r²SCAN+rVV10", "program": "our DFT code", "energy_above_hull_meV_per_atom": 6, "magnetic_order": "none"}, "notes_on_the_results": {"notes": ["The highest energy at which Rb 4p holds most of the states is −10.88 eV, and the next band begins 4.65 eV above that. The highest energy at which K 3p holds most of the states is −14.13 eV, and the next band begins 0.15 eV above that."]}, "run_times": {"this_property": ["Our DFT code, r²SCAN+rVV10 single point with density of states (5 atoms, 8×8×8 k-mesh, 17×17×17 k-mesh for the density of states): 26 s on 16 vCPUs (AMD EPYC)."]}}